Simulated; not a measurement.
{"formula": "Pd7Al3", "space_group": "C2/m", "property": "plasma frequency and Fermi velocity", "method": {"name": "r²SCAN", "program": "The DFT code and BoltzTraP2 26.3.1", "known_error": "In our tests on 28 metals, its plasma frequencies missed the measured ones by 13% in the median and were mostly too high, most of all in the magnets Fe and FeSn, at 1.7 and 2.6 times the measured."}, "notes": ["BoltzTraP2 interpolated the bands from 3087 irreducible k-points. The sums over the Fermi surface are at 300 K, without spin–orbit coupling. The plasma frequency is Drude's, unscreened. All electrons are taken to have one mean free path λ, which isn't calculated. Correlations that make electrons heavier are left out."], "values": {"plasma_frequency_eV": 4.22, "rms_fermi_velocity_1e5_m_per_s": 5.77, "resistivity_times_mean_free_path_1e-16_ohm_m2": 17.1, "lowest_plasma_frequency_eV": 3.45, "highest_plasma_frequency_eV": 4.8, "resistivity_times_mean_free_path_along_best_axis_1e-16_ohm_m2": 14.2, "resistivity_times_mean_free_path_along_worst_axis_1e-16_ohm_m2": 24.4}, "structure": {"cell": {"a": 13.567, "b": 4.061, "c": 5.412, "beta": 104.68}, "sites": [["Pd", "2a", 0, 0, 0], ["Pd", "4i", 0.2071, 0, 0.6399], ["Pd", "4i", 0.3756, 0, 0.116], ["Pd", "4i", 0.4171, 0, 0.643], ["Al", "2c", 0, 0, 0.5], ["Al", "4i", 0.1921, 0, 0.1574]], "relaxed_in": "r²SCAN", "starting_structure": "a calculated one, made by putting other elements into a structure from the Materials Project or the Crystallography Open Database and relaxing it with the learned potential PET-OMat"}, "ground_state": {"method": "r²SCAN", "program": "dft", "energy_above_hull_meV_per_atom": 1, "magnetic_order": "none"}, "notes_on_the_results": {"notes": ["The plasma frequency is 4.80 eV normal to the bc plane, 4.29 along b and 3.45 along c, with a root mean square of 4.22. On their own k-mesh, these sums have 0.30 states per eV and atom at the Fermi level.", "The resistivity times λ is 14.2 × 10⁻¹⁶ Ω m² at 4° from the normal to the bc plane, 15.7 along b and 24.4 at 4° from c, with a harmonic mean of 17.1."]}, "run_times": {"this_property": ["r²SCAN single point with band energies, 10 runs (10 atoms, 360 k-points): from 10 s (bands at 152 k-points) to 23 s (bands at 1,029 k-points) on 16 vCPUs (AMD EPYC), summing to 2.6 min.", "BoltzTraP2, band interpolation and Boltzmann transport, 4 runs (10 atoms, 5 bands): from 5 s (152 irreducible k-points) to 53 s (3,087 irreducible k-points) on 4 vCPUs (AMD EPYC), summing to 73 s.", "Together these used 46 vCPU-minutes."]}}